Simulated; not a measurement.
{"formula": "LuB4", "space_group": "P4/mbm", "property": "relaxed structure and formation energy", "method": {"name": "r²SCAN", "program": "dft", "known_error": "On alloys and other crystals with few anions or none in our tests, it missed measured formation enthalpies by 0.05 eV per atom and volumes by 1.5% on average. Its competing phases and elements may have used one too. Put on one zero, their energies agreed within 0.13 meV per atom in nine of ten, but about one magnetic run in fifty ended in another state."}, "notes": ["A learned potential took the relaxation's first steps, and DFT finished it. No distortion of lower symmetry was looked for, except any that an order of spins or orbitals brings, so the crystal may be unstable against one.", "The hull is built from a list of measured and predicted phases of these elements, in the same method. Most of those were relaxed by a learned potential and then loosely by DFT, which in a few left the potential's cell as it was.", "The states at the Fermi level are averaged over about 0.1 eV.", "A label such as B1 counts that element's sites, in the structure's order.", "Our list of phases has no other structure of this formula, so none was compared."], "structure": {"cell": {"a": 7.015, "c": 3.962}, "sites": [["Lu", "4g", 0.1804, 0.6804, 0], ["B", "4e", 0, 0, 0.2023], ["B", "4h", 0.4131, 0.9131, 0.5], ["B", "8j", 0.0386, 0.1769, 0.5]], "relaxed_in": "r²SCAN", "before_relaxation": {"source": "a calculated one from the Materials Project", "space_group": "P4/mbm", "cell": {"a": 7.01, "c": 3.958}, "sites": [["Lu", "4g", 0.1807, 0.6807, 0], ["B", "4e", 0, 0, 0.2019], ["B", "4h", 0.4133, 0.9133, 0.5], ["B", "8j", 0.0384, 0.1769, 0.5]]}}, "values": {"formation_energy_eV_per_atom": -0.597, "energy_above_hull_meV_per_atom": 0, "cohesive_energy_eV_per_atom": 6.42, "band_gap_eV": 0.0, "states_at_fermi_level_per_eV_per_atom": 0.09, "unenhanced_sommerfeld_coefficient_mJ_per_K2_per_mol_of_atoms": 0.2, "density_g_per_cm3": 7.43, "volume_Å3_per_atom": 9.75, "magnetic_order": "none", "dimensions_of_bonding": 3, "is_polar": false, "nearest_neighbours_Å": {"B–B": 1.6, "Lu–B": 2.7}, "neighbours": {"Lu": "18 B at 2.70 to 3.04 Å and 5 Lu (1 at 3.58 and 4 at 3.64 Å)", "B1": "5 B (1 at 1.60 and 4 at 1.73 Å) and 4 Lu at 2.70 Å", "B2": "3 B (2 at 1.69 and 1 at 1.72 Å) and 6 Lu (4 at 2.81 and 2 at 3.04 Å)", "B3": "5 B (1 at 1.69, 2 at 1.73 and 2 at 1.80 Å) and 4 Lu (2 at 2.70 and 2 at 2.79 Å)"}, "lowest_mixture_of_other_formulas": [{"formula": "LuB12", "space_group": "Fm-3m", "share_of_atoms": 0.52, "formation_energy_eV_per_atom": -0.257, "structure_is_from": "the Materials Project"}, {"formula": "LuB2", "space_group": "P6/mmm", "share_of_atoms": 0.48, "formation_energy_eV_per_atom": -0.769, "structure_is_from": "the Materials Project"}], "energy_above_that_mixture_meV_per_atom": -94}, "measured": ["Measured: density 7.37 g/cm³ (X-ray lattice parameters).", "Measured: density 7.515 g/cm³ (X-ray density).", "Measured: density 7.37 g/cm³ (tetragonal, theoretical density from lattice)."], "notes_on_the_results": {"notes": ["The formation energy is relative to hcp Lu (ferromagnetic in r²SCAN, unlike the real metal; the moments lower it by about 25 meV per atom) and α-rhombohedral B.", "The relaxed crystal is itself among the listed phases, one from the Materials Project, and the Materials Project or the COD lists a sample in its space group.", "No moments survive from a start with parallel spins.", "Its electrons could fill whole bands, but these overlap the next by at least 0.98 eV."]}, "run_times": {"relaxation_and_ground_state": ["r²SCAN single point, 3 runs (20 atoms): from 13 s (160 k-points, light settings) to 24 s (160 k-points, spin-polarised, light settings) on 4 vCPUs (AMD EPYC), summing to 51 s.", "r²SCAN single point (20 atoms, 448 k-points): 9 s on 16 vCPUs (AMD EPYC).", "r²SCAN relaxation (20 atoms, 192 k-points, 5 steps): 8 s on 16 vCPUs (AMD EPYC).", "r²SCAN single point with band energies (20 atoms, 216 k-points, bands at 138 k-points): 13 s on 16 vCPUs (AMD EPYC).", "Together these used 11 vCPU-minutes."]}}